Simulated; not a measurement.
{"formula": "Sc2Pd2Ge3", "space_group": "Cmcm", "property": "relaxed structure and formation energy", "method": {"name": "r²SCAN", "program": "dft", "known_error": "On alloys and other crystals with few anions or none in our tests, it missed measured formation enthalpies by 0.05 eV per atom and volumes by 1.5% on average. Its competing phases and elements may have used any of our builds. Put on one zero, their energies agreed within 0.13 meV per atom in nine of ten, but about one magnetic run in fifty ended in another state."}, "notes": ["A learned potential took the relaxation's first steps, and DFT finished it. No distortion of lower symmetry was looked for, except any that an order of spins or orbitals brings, so the crystal may be unstable against one.", "The hull is built from a list of measured and predicted phases of these elements, in the same method. Most of those were relaxed by a learned potential and then loosely by DFT, which in a few left the potential's cell as it was.", "In our tests the cohesive energies of 22 transition metals missed by 0.4 eV per atom on average, and a compound carries its elements' errors in proportion.", "The states at the Fermi level are averaged over about 0.1 eV.", "A label such as Sc1 counts that element's sites, in the structure's order.", "The formation energy is relative to hcp Sc (ferromagnetic in r²SCAN, unlike the real metal; the moments lower that metal by about 40 meV per Sc atom), fcc Pd (ferromagnetic in r²SCAN, unlike the real metal; the moments lower that metal by about 10 meV per Pd atom) and diamond Ge.", "Our list of phases has no other structure of this formula, so none was compared."], "structure": {"cell": {"a": 4.027, "b": 17.623, "c": 6.926}, "sites": [["Sc", "4c", 0, 0.0525, 0.25], ["Sc", "4c", 0, 0.8462, 0.25], ["Pd", "8f", 0, 0.306, 0.5472], ["Ge", "4c", 0, 0.224, 0.25], ["Ge", "8f", 0, 0.4372, 0.0675]], "relaxed_in": "r²SCAN", "before_relaxation": {"source": "a calculated one from the Alexandria database", "space_group": "Cmcm", "cell": {"a": 4.038, "b": 17.811, "c": 6.976}, "sites": [["Sc", "4c", 0, 0.0526, 0.25], ["Sc", "4c", 0, 0.8462, 0.25], ["Pd", "8f", 0, 0.3065, 0.5469], ["Ge", "4c", 0, 0.2239, 0.25], ["Ge", "8f", 0, 0.4372, 0.0671]]}}, "values": {"formation_energy_eV_per_atom": -0.77, "energy_above_hull_meV_per_atom": 64, "cohesive_energy_eV_per_atom": 4.75, "band_gap_eV": 0.0, "states_at_fermi_level_per_eV_per_atom": 0.51, "unenhanced_sommerfeld_coefficient_mJ_per_K2_per_mol_of_atoms": 1.2, "density_g_per_cm3": 7.04, "volume_Å3_per_atom": 17.55, "magnetic_order": "none", "dimensions_of_bonding": 3, "is_polar": false, "nearest_neighbours_Å": {"Ge–Ge": 2.4, "Pd–Ge": 2.44, "Sc–Ge": 2.87}, "neighbours": {"Sc1": "9 Ge (4 at 2.99, 1 at 3.02 and 4 at 3.13 Å), 4 Pd at 3.50 Å and 1 Sc at 3.64 Å", "Sc2": "6 Ge (4 at 2.87 and 2 at 2.95 Å), 6 Pd (4 at 2.97 and 2 at 3.03 Å) and 1 Sc at 3.64 Å", "Pd": "4 Ge (1 at 2.44, 2 at 2.51 and 1 at 2.52 Å), 3 Pd (1 at 2.81 and 2 at 2.90 Å) and 3 Sc (2 at 2.97 and 1 at 3.03 Å)", "Ge1": "6 Pd (4 at 2.51 and 2 at 2.52 Å) and 3 Sc (2 at 2.95 and 1 at 3.02 Å)", "Ge2": "2 Ge at 2.40 and 2.53 Å, 1 Pd at 2.44 Å and 6 Sc (2 at 2.87, 2 at 2.99 and 2 at 3.13 Å)"}, "lowest_mixture_of_other_formulas": [{"formula": "ScPdGe", "space_group": "P-62m", "share_of_atoms": 0.857, "formation_energy_eV_per_atom": -0.973, "structure_is_from": "the Materials Project"}, {"formula": "Ge", "share_of_atoms": 0.143}], "energy_above_that_mixture_meV_per_atom": 64}, "notes_on_the_results": {"notes": ["No lower state came from starting with parallel or opposed spins."]}, "run_times": {"relaxation_and_ground_state": ["The learned potential PET-MAD, first guess at the structure, which DFT may not use (14 atoms): 12 s on 4 vCPUs (AMD EPYC).", "r²SCAN single point, 3 runs (14 atoms): from 17 s (160 k-points, light settings) to 33 s (40 k-points, spin-polarised) on 4 vCPUs (Intel Xeon), summing to 76 s.", "r²SCAN single point, 9 runs: from 8 s (14 atoms, 160 k-points, spin-polarised, light settings) to 38 s (28 atoms, 80 k-points, spin-polarised, light settings) on 16 vCPUs, summing to 2.9 min.", "r²SCAN relaxation (14 atoms, 162 k-points, 5 steps): 10 s on 16 vCPUs (AMD EPYC).", "r²SCAN single point with band energies (14 atoms, 200 k-points, bands at 168 k-points): 13 s on 16 vCPUs (AMD EPYC).", "Together these used 59 vCPU-minutes."]}}